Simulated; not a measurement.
{"formula": "Cu3(SeO3)2Br2", "space_group": "C2/m", "property": "electric field gradients and quadrupole couplings", "method": {"name": "r²SCAN+U+rVV10 (U = 3 eV on Cu)", "program": "dft", "known_error": "In our tests on 74 crystals, none a known magnet or with a U, 83 quadrupole couplings lay typically 10% from the measured ones, but small ones can be far off, and in four salts with nearly degenerate d orbitals Fe's Mössbauer splittings were mostly 1.6 to 3 times too large."}, "notes": ["The gradients are for atoms at rest. Vzz is the tensor's principal value of largest size. A coupling is the size of eQVzz/h, for the isotope's tabulated quadrupole moment Q (Stone, IAEA, INDC(NDS)-0833, 2021). A site's number counts its element's sites in the structure's order.", "The gradients are those of the magnetic state, whose order, uneven filling of the orbitals or slight distortion can give a site a gradient or an asymmetry that the structure's symmetry forbids. Where it makes a site's atoms differ, the largest is given. An NQR line leaves out the hyperfine field of that order, which would split it.", "The remaining notes are on the crystal's structure and ground state.", "In our tests on ten oxides and oxychlorides of divalent Cu, the gap in r²SCAN with a U missed measured ones by 0.4 eV on average, and was from 1.0 too narrow to 0.4 too wide.", "r²SCAN+U+rVV10 can choose the wrong magnetic order, or give one to a crystal that really has none."], "caution": "Some of these results are doubtful; see the notes after them.", "values": {"sites": {"Cu1": {"Vzz_1e21_V_per_m2": -13.7, "asymmetry": 0.49, "Vzz_axis": "at 89° to its shortest bond (to O)", "isotope": "63Cu", "quadrupole_coupling_size_MHz": 72.6, "highest_NQR_line_MHz": 37.7}, "Cu2": {"Vzz_1e21_V_per_m2": 15.2, "asymmetry": 0.85, "Vzz_axis": "along b (towards a neighbouring O)", "isotope": "63Cu", "quadrupole_coupling_size_MHz": 80.9, "highest_NQR_line_MHz": 45.0}, "Se": {"Vzz_1e21_V_per_m2": -35.1, "asymmetry": 0.15}, "Br": {"Vzz_1e21_V_per_m2": 26.1, "asymmetry": 0.28, "isotope": "79Br", "quadrupole_coupling_size_MHz": 195, "highest_NQR_line_MHz": 98.7}, "O1": {"Vzz_1e21_V_per_m2": 14.0, "asymmetry": 0.25, "isotope": "17O", "quadrupole_coupling_size_MHz": 8.67, "highest_NQR_line_MHz": 2.57}, "O2": {"Vzz_1e21_V_per_m2": -13.1, "asymmetry": 0.95, "isotope": "17O", "quadrupole_coupling_size_MHz": 8.11, "highest_NQR_line_MHz": 2.16}}}, "structure": {"cell": {"a": 9.034, "b": 6.192, "c": 7.944, "beta": 109.66}, "sites": [["Cu", "2a", 0, 0, 0], ["Cu", "4i", 0.409, 0, 0.1501], ["Se", "4i", 0.1634, 0, 0.7507], ["Br", "4i", 0.2847, 0, 0.3706], ["O", "4i", 0.3545, 0, 0.8727], ["O", "8j", 0.0876, 0.1912, 0.8636]], "relaxed_in": "r²SCAN+U+rVV10 (U = 3 eV on Cu)", "starting_structure": "a calculated one, made by putting other elements into a structure from the Materials Project or the Crystallography Open Database and relaxing it with the learned potential PET-OMat"}, "ground_state": {"method": "r²SCAN+U+rVV10", "program": "dft", "energy_above_hull_meV_per_atom": 8, "magnetic_order": "antiferromagnetic"}, "notes_on_the_results": {"notes": ["By Löwdin's projections, Cu1's d orbitals hold 9.29 electrons, and dxy + dx²−y² − (dxz + dyz)/2 − dz² is −0.63, with z along the axis of Vzz; Cu2's d orbitals hold 9.30 electrons, and dxy + dx²−y² − (dxz + dyz)/2 − dz² is +0.57, with z along the axis of Vzz. These counts move charge from anions to cations, so they compare only between sites with like neighbours, and to about 0.03 electron. A positive imbalance makes Vzz more positive, but uneven p orbitals, which aren't counted, often outweigh it.", "Where the asymmetry is near 1, Vzz's sign and axis say little.", "The remaining notes are on the crystal's structure and ground state.", "The electrons with a U may settle in several states, and this is the lowest that a search found in this cell."]}, "run_times": {"this_property": ["r²SCAN+U+rVV10 single point with electric field gradients (26 atoms, 96 k-points, spin-polarised): 40 s on 16 vCPUs (AMD EPYC).", "r²SCAN+U+rVV10 single point (26 atoms, 96 k-points, spin-polarised): 2.0 min on 16 vCPUs (Intel Xeon).", "Together these used 43 vCPU-minutes."]}}